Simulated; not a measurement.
{"formula": "Mn2Fe3", "space_group": "P4/mmm", "property": "optical response and colour of a metal", "method": {"name": "r²SCAN", "program": "dft", "known_error": "In our tests on 21 metals, its reflectance near 633 nm missed the measured one by 4 percentage points in the median, but by 19 to 28 in copper, TiN and AuAl₂, and in an earlier test by 38 in VN."}, "notes": ["The spectrum is that of independent particles, without local fields or spin–orbit coupling. The free electrons' damping isn't calculated, but taken as 0.1 eV. The transitions between bands are smeared by 0.1 eV, and their lifetimes, which would smooth peaks and dips, are left out.", "A reflectance is a flat surface's at normal incidence, and the colour is that of its mirror reflection in daylight. They and ε are means over polarisations. The film is free-standing and has that mean ε, and the sunlight is AM1.5G. The sphere is far smaller than the wavelength, and a value for a range is a mean over photon energy.", "These are the figures of the magnetic order that is given, and can change much with that order. The plasma energy and colour can be far off if the moments are false. Its magnetic order, with its orbitals, has less symmetry than the structure, and so adds to any difference between polarisations. Domains, or warmth, would average that part out.", "The lowest plasmon is taken as the first energy at which ε₁ rises through zero with an ε₂ under 2, or under 5 if that zero is sharp. The strongest peak of energy loss can lie far higher. Over 8 eV ε₁ often grazes zero, so the plasmon can be many eV wide, and another zero could have counted. Its energy hasn't been tested against measurement.", "The remaining notes are on the crystal's structure and ground state.", "r²SCAN puts the magnetic metals Cr, Fe and Co too low in energy beside many of their compounds, so one that has been made can seem unstable, most of all where that element is among its competing phases.", "r²SCAN can give a metal moments that are too large, or that the real one lacks, and can choose the wrong order.", "r²SCAN's large moments on Mn made several metals' volumes over 5% too large in our tests."], "caution": "The crystal's structure or ground state is in some doubt; see the notes after the results.", "values": {"unscreened_plasma_energy_of_free_electrons_eV": 2.63, "least_unscreened_plasma_energy_over_polarisations_eV": 2.35, "polarisation_of_plasmon_and_onset": "across c", "lowest_plasmon_eV": 10.97, "interband_onset_eV": null, "reflectance_percent": {"450 nm": 59, "550 nm": 62, "633 nm": 61, "650 nm": 61}, "permittivity_at_633_nm": {"ε1": -3.4, "ε2": 29}, "interband_ε2": {"0.5 eV": 111, "0.75 eV": 75, "1 eV": 46, "1.25 eV": 40, "1.5 eV": 33, "2 eV": 28, "3 eV": 13, "5 eV": 6.7}, "plasmonic_quality_−ε1/ε2_at_633_nm": 0.12, "colour_CIELAB": {"L*": 83, "a*": -3, "b*": 3, "C*": 4}, "sunlight_absorbed_by_an_opaque_piece_percent": 37, "daylight_through_a_10_nm_film_percent": 16, "width_of_hyperbolic_range_eV": 0.0, "absorption_of_a_small_sphere_in_water_um2_per_um3": {"400 to 700 nm": 14, "700 to 1350 nm": 3.9}, "mean_interband_ε2_from_800_to_2500_nm": 58}, "structure": {"cell": {"a": 2.697, "c": 17.594}, "sites": [["Mn", "2g", 0, 0, 0.1906], ["Mn", "2g", 0, 0, 0.3963], ["Fe", "1a", 0, 0, 0], ["Fe", "1d", 0.5, 0.5, 0.5], ["Fe", "2h", 0.5, 0.5, 0.0896], ["Fe", "2h", 0.5, 0.5, 0.2927]], "relaxed_in": "r²SCAN", "starting_structure": "a guess, made by putting other elements into another crystal's structure, and relaxing or resizing it with learned potentials"}, "ground_state": {"method": "r²SCAN", "program": "dft", "energy_above_hull_meV_per_atom": 123, "magnetic_order": "ferrimagnetic"}, "notes_on_the_results": {"notes": ["The free electrons' plasma energy is 2.63 eV (2.8 across c and 2.4 along c). The plasmon is given for light polarised across c, where the crystal conducts best. That polarisation's ε₁ first rises through zero at 0.24 eV, but with an ε₂ of 114 that is too damped to count as a plasmon. The lowest zero that is sharp, or has little loss, is the plasmon at 10.97 eV.", "Up to 8 eV, the mean ε₂ of the transitions between bands has a local peak of 112 at 0.5 eV. For light polarised across c, the ε₂ of the transitions between bands is already over 1 at 0.3 eV, the lowest energy that is looked at, so no onset is given. A clear window, in which it stays under 1 just above the plasmon, is looked for only where the plasmon lies under 5 eV.", "At 633 nm, depending on the polarisation, it reflects 62% across c and 60% along c, a contrast of 3 points by the unrounded values.", "The absorption of a small sphere of it in water has no strong, clear peak between 0.5 and 5 eV, but rises to 80 μm² per μm³ by 5 eV. The sphere's plasmon needs ε₁ near −3.5 and a small ε₂.", "From 1.04 eV to 1.65 eV, ε₁ is negative for one polarisation and positive for another, and that is the widest of several such stretches. But to count as hyperbolic it has to be larger in size than ε₂ in both, and no such range is 0.05 eV wide. Within that stretch it comes nearest at 1.16 eV, where ε is 3.1 + 42i across c and −7.0 + 43i along c.", "The remaining notes are on the crystal's structure and ground state.", "A non-collinear magnetic order, of which none was calculated, is likely to be lower.", "In its magnetic order, a distortion shifts atoms by up to 0.04 Å, which is averaged out in the structure that is given."]}, "run_times": {"this_property": ["r²SCAN single point with independent-particle optics (10 atoms, 676 k-points, 91 empty bands, spin-polarised): 42 min on 16 vCPUs (AMD EPYC)."]}}